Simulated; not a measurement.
{"formula": "Sr2Ag2SeSF2", "space_group": "P4mm", "property": "barrier to an ion's migration", "of": {"ion": "Ag", "charge": 1, "mechanism": "vacancy", "path": "the easiest"}, "method": {"name": "r²SCAN in a supercell, on paths from nudged elastic bands in the learned potential PET-MAD", "program": "The DFT code, with UPET 0.3.1 and ASE 3.30 for the paths", "known_error": "For vacancies of singly charged cations in eleven crystals in our tests, plain r²SCAN missed measured barriers by 0.1 eV on average, and at worst by 0.3 eV."}, "notes": ["The barrier is the least energy, above the lowest form of one isolated vacancy, at which the hops that were found join into an endless path. The energy to make the vacancy, its binding to other defects, and zero-point motion are left out.", "The supercell has 64 atoms and repeats every 11.6 Å, with the crystal's lattice held. The vacancy is made by removing Ag⁺, against a uniform background charge, so no polaron goes with it.", "The potential's own figures and the size corrections come from structures that the learned potential PET-MAD relaxed and DFT didn't. The potential was trained on r²SCAN, and has no notion of charge.", "Each energy has its own size correction, for the strain between the defect and its periodic copies, which the potential finds in a cell of 320 atoms.", "The search follows a limited number of forms and hops, and can miss a lower path.", "Fixed settings of the search for hops, unless a run says otherwise: BFGS relaxes the defect's forms to 0.015 eV/Å or for 150 steps, whichever comes first. Each hop is first relaxed halfway along, in up to 5 of the roomiest ways past the atoms in between. Only hops that may bear on a barrier, and a few more, get a band, by one of those ways. Another way gets one only if its middle lies below that band's top, so a lower way can be missed. A band starts with 5 to 9 images between its ends, and has springs of 1 eV/Å² and the improved tangent. FIRE moves it to 0.3 eV/Å or for 25 steps, and then, with its top image climbing and looser limits for the others, to 0.04 eV/Å or for 80 steps. A band that passes a resting place is split there. A top image that hasn't settled is then moved on its own, by BFGS. A hop is given up if its ends relax to other places, if over 0.12 eV/Å is left on its top image, or if an atom jumps over 2.2 Å between images. In a larger cell BFGS relaxes each form and saddle to 0.01 eV/Å or for 110 steps, with a saddle kept from moving along its unstable mode, or along its band if none is found. It counts as lost there if its fastest atom's distance to one of its 4 nearest neighbours changes by over 0.3 Å. Any band still running 120 minutes into the search is stopped, and so is any relaxation at 180 minutes.", "Fixed settings of the denser bands in PET-MAD: up to 12 hops that still have no saddle, and may decide the easiest path or the barrier that was asked for, get such bands from two starts, and keep the lower. Those have 7 to 35 images between their ends, whatever number the run has set, and springs of 5 eV/Å². FIRE moves them whole for up to 250 steps, and only then do their top images climb, by BFGS. They are given up 220 minutes into the search, and in this potential the search's other two limits on time are 180 minutes longer than usual.", "Fixed settings of DFT's correction of a hop: it takes up to 10 quasi-Newton steps, which start from the potential's force constants and move no atom over 0.2 Å. They end once the next is predicted to change the energy by under 0.02 eV, or 0.06 after the last that is allowed, and that change is added. A saddle whose first forces reach 0.15 eV/Å (rms) is also tested by a step off it, if any step is left.", "The remaining notes are on the crystal's structure and ground state.", "r²SCAN puts Cu's and Ag's filled d levels too high, so such a compound's gap is typically 0.6 to 1.1 eV too narrow, and can close."], "caution": "Some of these results are doubtful; see the notes after them.", "structure": {"cell": {"a": 4.113, "c": 9.226}, "sites": [["Ag", "2c", 0.5, 0, 0], ["Sr", "1a", 0, 0, 0.3355], ["Sr", "1b", 0.5, 0.5, 0.6381], ["Se", "1a", 0, 0, 0.7975], ["S", "1b", 0.5, 0.5, 0.1881], ["F", "2c", 0.5, 0, 0.4876]], "relaxed_in": "r²SCAN", "starting_structure": "a calculated one from the Open Quantum Materials Database"}, "values": {"barrier_eV": 0.07, "path_crosses_the_crystal": "in the ab plane", "hops_calculated_in_DFT": [{"between": "two Ag sites", "length_Å": 2.91, "direction": "along ⟨110⟩", "saddle_above_the_lowest_form_eV": 0.07}], "neighbours_of_the_moving_ion": {"at_the_limiting_saddle": "1 S at 2.43 Å and 1 Se at 2.52 Å", "nearest_other_atom_there": "Ag at 2.88 Å", "nearest_S_there_had_they_not_moved": "2.33 Å", "nearest_S_when_it_is_on_its_lattice_site": "2 at 2.69 Å"}, "size_correction_in_the_barrier_eV": 0.01, "by_the_learned_potential_alone": {"barrier_eV": 0.1, "energies_along_the_limiting_hop_without_size_correction_eV": [0.0, 0.03, 0.08, 0.09, 0.08, 0.05, 0.01], "limiting_hop_bows_by_Å": 0.1}}, "ground_state": {"method": "r²SCAN", "program": "dft", "energy_above_hull_meV_per_atom": 1, "magnetic_order": "none"}, "notes_on_the_results": {"notes": ["In PET-MAD the perfect supercell is slightly unstable: relaxed from small random shifts, its atoms end up to 0.50 Å from their sites, and its energy falls by 4.2 meV per atom, or 0.27 eV in all. The hops are those of the distorted supercell, with one of each kind standing for the rest.", "For the vacancy, DFT's energy is that of a structure which the potential relaxed and DFT didn't, since DFT's forces on it were already small.", "On the potential's vacancy and saddle, r²SCAN found forces of 0.05 eV/Å (rms). Relaxing the saddle in r²SCAN moved atoms by up to 0.08 Å. That took 1 step for the saddle.", "Of 3 candidate hops, the potential has a finished band for 1. Those with no finished band include one of 4.11 Å along a, whose roughly relaxed middle lies at 0.67 eV.", "No barrier is given for all three directions, since Ag's sites don't join up in all three directions by hops of up to 6.3 Å, the longest that the search follows.", "In the supercell the potential has 0.09 eV for the saddle that limits its own easiest path, and on the same structures, with no atom moved, a second potential, PET-OMat, has 0.08 eV."]}, "run_times": {"this_property": ["The learned potential PET-MAD, relaxations and nudged elastic bands for a vacancy's hops, then single points of the smaller cell in PET-OMat (63 atoms, at least 1 path, minima and saddles relaxed again with 319 atoms): 84 s on 16 vCPUs (Intel Xeon).", "The learned potential PET-MAD, finite-difference Hessian to precondition DFT's steps, 2 runs (63 atoms): 42 s each on 4 vCPUs (AMD EPYC).", "r²SCAN single point, 3 runs (63 atoms, 1 k-point, charged cell): 39 to 43 s each on 4 vCPUs (Intel Xeon), summing to 2.1 min.", "Together these used 36 vCPU-minutes."]}}